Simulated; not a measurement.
{"formula": "(CH6N3)(BF4)", "space_group": "R3m", "property": "phonon spectrum", "method": {"name": "harmonic phonons by finite displacements in r²SCAN+rVV10", "program": "The DFT code for the forces and phonopy 4.13 for the interpolation, with our own scripts for the force constants and sums", "known_error": "In our tests of r²SCAN on insulators without moments, the highest optical frequency at Γ, without any longitudinal shift, was typically 1.3% from the measured one (91 crystals) and the entropy at 298 K 1.2% (62), with nine in ten within about 6 and 4%, but one soft polar mode was 30% too low."}, "notes": ["The force constants are from frozen waves at 4 distinct wavevectors, on a superlattice that is at least 10 Å across.", "The LO–TO splitting is from Born charges and ε∞ found by perturbation theory with r²SCAN.", "The optical frequencies at Γ are without the shift of the longitudinal modes.", "The sums over the modes are given whether or not the crystal survives to each temperature, and leave out anharmonicity and thermal expansion.", "The low modes, which move whole molecules or free atoms against one another, weren't tested against measurement.", "An instability between the calculated wavevectors could be missed, as could a weak one to a uniform strain.", "The Debye temperature is that of a Debye spectrum with the same mean frequency, and can lie far from the usual one, which rests on the sound waves.", "Wavevectors q are in the reciprocal axes of the conventional cell.", "The remaining notes are on the crystal's structure and ground state.", "In a crystal of molecules, the gap in r²SCAN+rVV10 was typically 35 to 45% narrower than by G₀W₀ in our tests."], "caution": "Some of these results are doubtful; see the notes after them.", "values": {"has_imaginary_modes": null, "highest_frequency_cm-1": 3645, "optical_frequencies_at_gamma_cm-1": [34, 84, 84, 125, 125, 129, 175, 175, 200, 350, 359, 359, 367, 511, 511, 513, 520, 520, 546, 546, 733, 733, 736, 768, 1026, 1026, 1032, 1051, 1089, 1144, 1144, 1590, 1590, 1677, 1677, 1692, 3489, 3489, 3531, 3606, 3620, 3620], "highest_longitudinal_frequency_at_gamma_cm-1": 3645, "frequencies_at_zone_boundary_cm-1": {"q = (0, 0, 3/2)": [26, 58, 58, 71, 95, 95, 131, 143, 143, 154, 154, 189, 362, 362, 388, 388, 492, 505, 515, 515, 543, 543, 619, 677, 677, 747, 771, 1030, 1046, 1046, 1052, 1121, 1137, 1137, 1595, 1595, 1697, 1697, 1708, 3488, 3488, 3548, 3606, 3621, 3621], "q = (0, 1/2, 1)": [52, 58, 83, 83, 96, 118, 119, 132, 137, 158, 161, 175, 338, 361, 367, 468, 469, 512, 521, 527, 535, 540, 579, 690, 719, 740, 769, 1029, 1031, 1034, 1077, 1114, 1133, 1137, 1597, 1600, 1682, 1694, 1704, 3488, 3503, 3528, 3607, 3620, 3633], "q = (1/2, 0, 1/2)": [55, 55, 70, 84, 109, 115, 124, 137, 142, 154, 156, 169, 359, 359, 395, 442, 492, 510, 513, 529, 533, 539, 541, 698, 733, 748, 769, 1018, 1032, 1048, 1063, 1116, 1134, 1152, 1592, 1600, 1678, 1686, 1705, 3490, 3505, 3525, 3607, 3619, 3637]}, "dispersion_cm-1": {"(ζ, 0, 0)": {"ζ = 0": [0, 0, 0, 34, 84, 86, 125, 129, 131, 175, 200, 201, 350, 359, 359, 367, 511, 513, 514, 520, 522, 546, 546, 733, 733, 736, 768, 1026, 1032, 1051, 1077, 1089, 1144, 1144, 1590, 1592, 1677, 1692, 1711, 3489, 3507, 3531, 3606, 3620, 3645], "ζ = 3/4*": [51, 52, 80, 88, 93, 99, 116, 133, 140, 151, 165, 179, 349, 358, 386, 420, 478, 507, 518, 519, 541, 542, 599, 693, 716, 742, 770, 1029, 1032, 1046, 1062, 1114, 1135, 1141, 1594, 1600, 1688, 1689, 1707, 3490, 3494, 3538, 3607, 3620, 3629], "ζ = 3/2": [52, 58, 83, 83, 96, 118, 119, 132, 137, 158, 161, 175, 338, 361, 367, 468, 469, 512, 521, 527, 535, 540, 579, 690, 719, 740, 769, 1029, 1031, 1034, 1077, 1114, 1133, 1137, 1597, 1600, 1682, 1694, 1704, 3488, 3503, 3528, 3607, 3620, 3633]}, "(ζ, ζ, 0)": {"ζ = 0": [0, 0, 0, 34, 84, 86, 125, 129, 131, 175, 200, 201, 350, 359, 359, 367, 511, 513, 514, 520, 522, 546, 546, 733, 733, 736, 768, 1026, 1032, 1051, 1077, 1089, 1144, 1144, 1590, 1592, 1677, 1692, 1711, 3489, 3507, 3531, 3606, 3620, 3645], "ζ = 1/3*": [36, 64, 79, 85, 110, 116, 128, 136, 136, 153, 158, 165, 343, 360, 368, 418, 496, 512, 518, 533, 534, 540, 565, 697, 724, 740, 770, 1025, 1032, 1045, 1077, 1104, 1136, 1139, 1596, 1600, 1683, 1687, 1707, 3491, 3502, 3527, 3607, 3619, 3639], "ζ = 1/2": [52, 58, 83, 83, 96, 118, 119, 132, 137, 158, 161, 175, 338, 361, 367, 468, 469, 512, 521, 527, 535, 540, 579, 690, 719, 740, 769, 1029, 1031, 1034, 1077, 1114, 1133, 1137, 1597, 1600, 1682, 1694, 1704, 3488, 3503, 3528, 3607, 3620, 3633]}, "(0, 0, ζ)": {"ζ = 0": [0, 0, 0, 34, 84, 84, 125, 125, 134, 175, 175, 200, 350, 359, 359, 511, 511, 513, 520, 520, 546, 546, 581, 733, 733, 737, 768, 1026, 1026, 1033, 1051, 1143, 1143, 1155, 1590, 1590, 1677, 1677, 1692, 3489, 3489, 3531, 3606, 3620, 3620], "ζ = 3/4*": [54, 54, 71, 76, 89, 89, 110, 129, 129, 165, 165, 191, 356, 356, 426, 439, 439, 510, 513, 513, 545, 545, 610, 720, 720, 742, 769, 1032, 1034, 1034, 1051, 1129, 1140, 1140, 1594, 1594, 1687, 1687, 1700, 3490, 3490, 3542, 3606, 3620, 3620], "ζ = 3/2": [26, 58, 58, 71, 95, 95, 131, 143, 143, 154, 154, 189, 362, 362, 388, 388, 492, 505, 515, 515, 543, 543, 619, 677, 677, 747, 771, 1030, 1046, 1046, 1052, 1121, 1137, 1137, 1595, 1595, 1697, 1697, 1708, 3488, 3488, 3548, 3606, 3621, 3621]}}, "density_of_states": {"bin_width_cm-1": 200, "percent_of_modes": [27, 7, 17, 9, 0, 16, 0, 4, 7, 0, 0, 0, 0, 0, 0, 0, 0, 7, 7]}, "mean_frequency_cm-1": 1038, "mean_frequency_by_element_cm-1": {"C": 1014, "H": 1717, "B": 903, "N": 656, "F": 345}, "debye_temperature_of_the_mean_frequency_K": 1991, "widest_gap_cm-1": 1777, "branch_groups": [{"branches": 9, "range_cm-1": [0, 144], "kinetic_energy_percent": {"F": 52, "N": 35}}, {"branches": 3, "range_cm-1": [151, 201], "kinetic_energy_percent": {"N": 51, "F": 31}}, {"branches": 11, "range_cm-1": [338, 619], "kinetic_energy_percent": {"F": 43, "H": 40, "N": 12}}, {"branches": 3, "range_cm-1": [677, 748], "kinetic_energy_percent": {"H": 69, "C": 24}}, {"branches": 1, "range_cm-1": [768, 771], "kinetic_energy_percent": {"F": 97}}, {"branches": 4, "range_cm-1": [1018, 1077], "kinetic_energy_percent": {"B": 40, "H": 27, "N": 24}}, {"branches": 3, "range_cm-1": [1089, 1155], "kinetic_energy_percent": {"H": 43, "B": 26, "N": 23}}, {"branches": 2, "range_cm-1": [1590, 1602], "kinetic_energy_percent": {"H": 67, "C": 30}}, {"branches": 3, "range_cm-1": [1677, 1711], "kinetic_energy_percent": {"H": 52, "C": 25, "N": 23}}, {"branches": 2, "range_cm-1": [3488, 3507], "kinetic_energy_percent": {"H": 96}}, {"branches": 1, "range_cm-1": [3525, 3548], "kinetic_energy_percent": {"H": 96}}, {"branches": 1, "range_cm-1": [3606, 3607], "kinetic_energy_percent": {"H": 90}}, {"branches": 2, "range_cm-1": [3619, 3645], "kinetic_energy_percent": {"H": 90}}], "zero_point_energy_meV_per_atom": 193.0, "vibrational_free_energy_meV_per_atom": {"50 K": 193, "100 K": 191, "200 K": 183, "298 K": 171, "600 K": 110, "1000 K": -12}, "vibrational_entropy_J_per_K_mol_atoms": {"50 K": 1.8, "100 K": 4.9, "200 K": 10.0, "298 K": 14.2, "600 K": 24.4, "1000 K": 33.8}, "isochoric_heat_capacity_J_per_K_mol_atoms": {"50 K": 3.2, "100 K": 5.7, "200 K": 9.2, "298 K": 12.0, "600 K": 17.0, "1000 K": 20.0}, "isochoric_specific_heat_at_298_K_J_per_g_K": 1.22, "mean_on_site_force_constant_N_per_m": {"C": 1002, "H": 276, "B": 596, "N": 905, "F": 220}, "rms_displacement_along_one_axis_at_298_K_Å": null, "rms_displacement_along_one_axis_at_0_K_Å": null, "rms_displacement_by_axis_at_298_K_Å": null}, "structure": {"cell": {"a": 7.356, "c": 8.255}, "sites": [["C", "3a", 0, 0, 0], ["H", "18c", 0.0275, 0.2903, 1.0033], ["B", "3a", 0, 0, 0.5863], ["N", "9b", 0.1044, 0.8956, 0.9992], ["F", "3a", 0, 0, 0.4185], ["F", "9b", 0.2297, 0.7703, 0.3123]], "relaxed_in": "r²SCAN+rVV10", "starting_structure": "a measured one from the Crystallography Open Database"}, "ground_state": {"method": "r²SCAN+rVV10", "program": "dft", "energy_above_hull_meV_per_atom": 8, "magnetic_order": "none"}, "notes_on_the_results": {"notes": ["No mode is imaginary at the wavevectors that were calculated. Between them the interpolation dips to 12i cm⁻¹ in a few modes, which is probably its own error. Calculated directly at q = (1/6, 1/6, 0), where it gave 12i, the lowest mode is 20 cm⁻¹.", "The zone's boundary is listed only where a wave doubles the cell. The softest mode there has 61% of its kinetic energy on F and 24% on N, and moves the atoms mostly along c.", "The displacements are unsettled and may be far off, and the sums at 50 to 200 K are less sure than the rest, since they rest on the longest waves, which the interpolation makes too soft.", "A mode at Γ or on the zone's boundary is too soft, beside the calculation's noise, to be sure of its frequency or that it's real.", "The dispersion's lines are in the reciprocal axes of the conventional cell, and run from Γ up to the wave that doubles the primitive cell. A point with * is interpolated, which is least sure for the lowest branches, and can make a real mode imaginary. At ζ = 0 the longitudinal modes have their shift for that direction. Here the interpolation may well make the lowest modes too soft.", "The remaining notes are on the crystal's structure and ground state.", "Its volume ends 12% smaller and its cell's c ends 9% shorter than in the measured structure from which it began. The calculation leaves out thermal and zero-point expansion."]}, "run_times": {"this_property": ["r²SCAN+rVV10 single point, 2 runs (15 atoms): 15 s (128 k-points) and 19 s (90 k-points) on 4 vCPUs (Intel Xeon).", "r²SCAN+rVV10 single point, 103 runs: from 7 s (15 atoms, 128 k-points) to 38 s (90 atoms, 15 k-points) on 16 vCPUs, summing to 26 min.", "r²SCAN DFPT permittivity and Born charges with their ground state (15 atoms, 108 k-points, further k-points of its own for the field's response): 10 s on 16 vCPUs (Intel Xeon).", "phonopy, phonon spectrum and thermal properties from given force constants (15 atoms): 6 s on 4 vCPUs (Intel Xeon).", "phonopy, phonon density of states from given force constants (15 atoms): 3 s on 4 vCPUs (Intel Xeon).", "phonopy, phonon dispersion from given force constants (15 atoms): 1 s on 4 vCPUs (Intel Xeon).", "Together these used 7.1 vCPU-hours."]}}